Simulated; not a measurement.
{"formula": "Ba2Ca3Si7", "space_group": "P-62m", "property": "Bader charges", "method": {"name": "r²SCAN, with Bader's analysis of the density", "program": "our DFT code", "known_error": "In our tests on over 100 crystals, our DFT code's and VASP's mean charges of an element differed by 0.01 e in the median, and by about 0.3 e at most, in perchlorates, where our DFT code's match a calculation with all the electrons."}, "notes": ["Sites are numbered by element in the order of the structure's list, and are given only where an element's atoms differ by 0.05 e or more.", "A Bader charge is not an oxidation state: in a salt it's usually smaller, and in an alloy it also counts how the atoms share the space.", "Our own script averages the atoms' charges, and gives any maximum of the density on a bond between two like atoms of a non-metal or metalloid to those atoms.", "Electrons between the atoms, as in an electride, count as an atom's unless the density has a maximum there."], "structure": {"cell": {"a": 9.163, "c": 4.077}, "sites": [["Ba", "2c", "1/3", "2/3", 0], ["Ca", "3g", 0.2511, 0, 0.5], ["Si", "1a", 0, 0, 0], ["Si", "3f", 0.7409, 0, 0], ["Si", "3g", 0.5972, 0, 0.5]], "relaxed_in": "r²SCAN", "starting_structure": "a calculated one, made by putting other elements into a structure from the Materials Project or the Crystallography Open Database and relaxing it with the learned potential PET-OMat"}, "values": {"mean_charges_e": {"Ba": 1.15, "Ca": 1.34, "Si": -0.9}, "charges_of_unlike_sites_e": {"Si1": -0.73, "Si2": -0.9, "Si3": -0.97}, "mean_basin_volumes_Å3": {"Ba": 28.3, "Ca": 15.0, "Si": 27.8}}, "ground_state": {"method": "r²SCAN", "program": "our DFT code", "energy_above_hull_meV_per_atom": 3, "magnetic_order": "none"}, "run_times": {"this_property": ["Our DFT code, r²SCAN single point with Bader charges (12 atoms, 432 k-points): 32 s on 4 vCPUs (AMD EPYC)."]}}